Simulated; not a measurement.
{"defect": "interstitial H", "place": "2.2 Å into the amorphous GeO₂ from interface 1, Ge(111) under GeO₂", "stack": "GeO₂ on Ge(111)", "series": ["interstitial H in a stack of GeO₂ on Ge(111), by its depth at interface 1, Ge(111) under GeO₂"], "model": "The clean cell has 187 atoms and is 12.0 × 10.6 Å in the plane. It repeats 16 Å of Ge and 12 Å of amorphous GeO₂, with no vacuum. In the plane the Ge has r²SCAN's lattice constant (a = 5.677 Å). The film is one small, fully bonded network of about 3.7 g/cm³, which stands in for the glass. The channel's atoms with one, two and three bonds to O number 7, 0 and 1 at interface 1, and 7, 0 and 1 at interface 2. The cell is one of 48 networks that were annealed by switching bonds under a model of springs, with four H atoms on chosen sorts of site. The learned potential PET-MAD relaxed the lowest, and r²SCAN chose among eight for a low energy, a clean gap, a small field in the channel and a usual density. The cell was aged until 47 anneals and pushes with PET-MAD proposed nothing that r²SCAN put 0.01 eV lower. r²SCAN then relaxed its atoms and its period. A real interface has many local structures, and this is only one.", "method": "Plane-wave PAW DFT in our DFT code, with waves that fade out about a cutoff of 510 eV and end at 561, the one k-point (¼, ¼, ¼) and 0.01 eV of Gaussian smearing. The meta-GGA r²SCAN and the screened hybrid HSE06 each relaxed all the atoms, at a fixed lattice. The learned potential PET-MAD, which knows no charge, relaxed 70 starts near this site and proposed 26 forms. Rough neutral single points, and then the relaxed states' orbitals, suggested which charges could be stable with the Fermi level between about -1.6 and 1.8 eV on HSE06's scale below. No charge past ±4 was tried, nor past ±2 in a cell that differs from the clean one only by an O atom or an added H. r²SCAN relaxed the likeliest forms, and some that were built by rule, with the charge +1, 0 or −1. In each charge that it held, it also relaxed any new form among the lowest two that another learned potential found from those forms and 32 or more distortions. That search had two rounds, whose starts and forms are counted together, repeats included. The second had more and other distortions, and handed up to twice as many forms to r²SCAN. HSE06 relaxed the lowest of them and further starts, with the charge +1, 0 or −1. Each charge's lowest state was then solved again, in every functional, with a free spin and a search for lower electronic states. A charge counts only if it stays at the defect. Its periodic images are removed by this study's own solution of Komsa and Pasquarello's model, with a Gaussian charge and a fitted dipole between layers of calculated permittivity, lined up at the far atoms. As a check, HSE06 relaxed each state again in a cell of twice the area, without that search. A layer's band edges are calculated apart, in the same functional on a k-mesh, and lined up by the potential at its inner atoms. They are the bulk material's, and lack a thin layer's confinement, though a monolayer's are those of the lone sheet. A crystal's have r²SCAN's shift from spin–orbit coupling, which nothing else has, and a glass's lie in the tails of its bands. No energy has vibrations or temperature.", "known_errors": "Against 10 measured levels of dangling bonds at Si and SiC under SiO₂, HSE06 was 0.58 eV off on average (28% of the gap). That failed our check, as it did no better between like cases than predicting no change. On Si its +1/0 levels were on average 0.31 eV too low (28%), and its 0/−1 levels 0.13 eV too high (12%). On SiC those of a C adatom over a second-layer C, which may not be the measured centre, were 2.01 eV too high (62%). Against 46 measured levels of main-group defects in bulk crystals, placed in the middle of such stacks' channels, HSE06 gave a value for 43, and was 0.13 eV off on average (7% of the gap). That missed our marks, but beat predicting no change between like cases. Against 24 measured levels of transition metals placed likewise, HSE06 was 0.18 eV off on average (13% of the gap). That passed our check. Against 9 measured levels in insulators, which are less surely assigned, HSE06 gave a value for 7, and was 0.54 eV off on average (8% of the insulator's calculated gap), mostly too low. That missed our marks, but beat predicting no change between like cases. Against 36 measured valence offsets at insulators, HSE06 was 0.73 eV off on average (36% of their size), mostly too low. That missed our marks, but beat predicting no change between like cases. HSE06's isotropic hyperfine couplings were a median of 22% from 9 measured ones. That missed our marks, but beat predicting no change between like cases. This stack's HSE06 barrier for holes from Ge into amorphous GeO₂, as a mean over its interfaces, is 0.59 eV (15%) under the median of 3 laboratories' measurements, which span 0.9 eV. A 4×4 k-mesh moved r²SCAN's formation energies of seven defects by up to 0.03 eV (about 1%) in a stack on Si that is 12 Å wide, and a Si vacancy's by 0.18 eV (about 5%) in one of 11 Å. The search for forms had one round unless the method says two, and it can miss a lower one, above all in a glass. After one round, a harder search put some charge over 0.1 eV lower in r²SCAN in 18 of 70 random defects, by 0.55 eV on average (19% of those formation energies) and up to 1.3. After two, a third round did so in 8 of 50 others, by 0.47 eV on average (23% of those formation energies) and up to 1.0. A state with fewer than two unpaired electrons had our DFT code's light search for lower electronic states, and its standard one lowered none of 180 such states. In 139 defects, VASP's r²SCAN levels on the same structures differed by 0.02 eV on average (0.8% of the first layer's HSE06 gap).", "notes": ["In HSE06 these atoms have left their sites in the clean stack, by up to 1.8 Å: in charge −1, Ge108, O165 and O177. The energies and levels of such a charge include that rearrangement.", "In HSE06's charge 0 and −1 the H is no atom or hydride, but still a proton on an anion, and each electron beyond charge +1 lies on the stack's own atoms beside it.", "The defect may have further levels in its own layer's wider gap, since a charge whose orbital lies in the bands of Ge can't be kept on it here.", "At a level outside the gap of Ge, one of the two charges would in time give its carrier to those bands. It stays at the defect here, since this thin cell's gap is wider or its own atoms hold it."], "conventions": "Edges, levels and orbitals count from each functional's own valence edge of Ge, where that layer comes nearest to the defect. A formation energy has the Fermi level there, and exchanges atoms with H₂ molecules. Atoms keep their numbers in the clean stack. The near atoms' places count from the defect's centre, with z across the layers. Each is at its periodic image nearest that, so a bond may cross the cell's edge. An IAO charge is an atom's charge in our DFT code's intrinsic atomic orbitals. A distortion includes any shift of whole layers against each other, which so small a cell can exaggerate.", "band_edges_eV": {"HSE06": {"Ge": {"valence": 0.0, "conduction": 0.67}, "amorphous GeO₂": {"valence": -3.36, "conduction": 1.82}}, "HISS": {"Ge": {"valence": 0.0, "conduction": 0.93}, "amorphous GeO₂": {"valence": -3.87, "conduction": 2.42}}, "TASK": {"Ge": {"valence": 0.0, "conduction": 0.73}, "amorphous GeO₂": {"valence": -2.95, "conduction": 2.28}}, "r²SCAN": {"Ge": {"valence": 0.0, "conduction": 0.26}, "amorphous GeO₂": {"valence": -2.7, "conduction": 1.24}}, "G₀W₀ from HSE06, in the bulk crystal, on HSE06's scale, with no like correction to the defect's levels": {"known_error": "G₀W₀'s edges aren't shown to be better than the hybrids'.", "Ge": {"valence": -0.51, "conduction": 0.27}}}, "lowest held charges as the Fermi level rises through the gap of Ge": {"HSE06": ["+1", "−1"], "HISS": ["+1"], "TASK": ["+1", "−1"], "r²SCAN": ["+1"]}, "charge_transition_levels": [{"charges": "+1/0", "eV": {"HSE06": 0.78, "HISS": 1.05, "TASK": 0.68, "r²SCAN": 0.52}, "against Ge": {"over the conduction edge": ["HSE06", "HISS", "r²SCAN"], "in the gap": ["TASK"]}, "in_HSE06": {"both_charges_can_be_the_lowest": false, "that without the shift of the whole Ge against the rest": 9.9, "note_on_the_distortion": "Its largest move is O161's, about 6 Å from the defect, and may be a rearrangement of the stack's own. The atoms within 5 Å of the defect give 7.1 Å√u.", "from the edges of Ge, eV": {"over_valence": 0.78, "under_conduction": -0.11}, "from the edges of amorphous GeO₂, eV": {"over_valence": 4.14, "under_conduction": 1.04}, "at the fixed atoms of charge 0": {"vertical_level_eV": 0.16, "relaxation_energy_eV": 0.62}, "eV in a cell of twice the area": 0.75}}, {"charges": "+1/−1", "eV": {"HSE06": 0.63, "HISS": 0.94, "TASK": 0.55, "r²SCAN": 0.36}, "against Ge": {"in the gap": ["HSE06", "TASK"], "over the conduction edge": ["HISS", "r²SCAN"]}, "in_HSE06": {"both_charges_can_be_the_lowest": true, "mass_weighted_distortion_angstrom_root_u": 28.3, "note": "The two charges differ in their bonds, so the distortion and any relaxation energy include that rebonding, which may have a barrier.", "from the edges of Ge, eV": {"over_valence": 0.63, "under_conduction": 0.03}, "from the edges of amorphous GeO₂, eV": {"over_valence": 4.0, "under_conduction": 1.19}, "eV in a cell of twice the area": 0.56}}, {"charges": "0/−1", "eV": {"HSE06": 0.48, "HISS": 0.83, "TASK": 0.43, "r²SCAN": 0.2}, "against Ge": {"in the gap": ["HSE06", "HISS", "TASK", "r²SCAN"]}, "in_HSE06": {"both_charges_can_be_the_lowest": false, "mass_weighted_distortion_angstrom_root_u": 23.8, "note": "The two charges differ in their bonds, so the distortion and any relaxation energy include that rebonding, which may have a barrier.", "from the edges of Ge, eV": {"over_valence": 0.48, "under_conduction": 0.18}, "from the edges of amorphous GeO₂, eV": {"over_valence": 3.85, "under_conduction": 1.34}, "eV in a cell of twice the area": 0.37}}], "U = E(q+1) + E(q−1) − 2E(q), in eV, by q": {"0": {"HSE06": -0.3, "HISS": -0.22, "TASK": -0.24, "r²SCAN": -0.32}}, "charge_states": [{"charge": "+1", "formation_energy_eV": {"HSE06": -0.25, "HISS": -0.38, "r²SCAN": 0.0}, "in_HSE06": {"net_spin_moment_mu_B": 0, "atoms": [{"atom": "H188", "bonds_angstrom": {"O130": 1.022}, "iao_charge": 0.39}], "new_bonds_angstrom": {"O130–H188": 1.02}, "largest_move_of_a_host_atom_angstrom": {"within 5 Å": 0.45, "beyond": 0.19}, "included_correction_for_periodic_images_eV": 0.11, "near_atoms_angstrom": {"H188": [-0.03, -0.2, 0.11], "O130": [0.62, 0.55, -0.17], "O147": [-1.12, -0.97, 0.73], "Ge108": [-0.31, 2.06, -0.85], "Ge106": [2.41, 0.4, 0.13], "Ge100": [-0.67, -1.03, 2.45], "O135": [-1.73, 2.3, 0.11], "O132": [2.57, -1.29, 0.44], "O146": [-0.16, 0.56, 2.9], "Ge123": [-2.19, -2.06, -0.18], "O158": [0.86, -2.46, -1.67], "O129": [-2.37, -1.3, -1.72], "O165": [0.94, 3.07, -0.21], "O142": [0.73, -2.05, 2.57], "O149": [2.9, 1.37, 1.49], "Ge115": [2.01, -2.55, 1.52], "Ge86": [-0.39, 1.55, -3.28]}}, "change of HSE06's formation energy in a cell of twice the area, eV": 0.0, "higher_forms_without_the_electronic_search": {"r²SCAN": [{"eV_higher": 0.17, "net_spin_moment_mu_B": 0, "new_bonds_angstrom": {"O158–H188": 1.02}}, {"eV_higher": 0.24, "net_spin_moment_mu_B": 0, "new_bonds_angstrom": {"O132–H188": 1.03}}, {"eV_higher": 0.49, "net_spin_moment_mu_B": 0, "new_bonds_angstrom": {"O129–H188": 0.97}}]}}, {"charge": "0", "formation_energy_eV": {"HSE06": 0.53, "HISS": 0.67, "r²SCAN": 0.52}, "in_HSE06": {"net_spin_moment_mu_B": 1, "atoms": [{"atom": "H188", "bonds_angstrom": {"O130": 0.993}, "iao_charge": 0.39}, {"atom": "Ge86", "bonds_angstrom": {"Ge80": 2.427, "Ge75": 2.459, "Ge73": 2.496, "Ge108": 2.704}, "bond_angles_degrees": [94.4, 100.3, 103.1, 106.6, 108.5, 140.9], "iao_charge": -0.03, "iao_charge_in_the_clean_stack": -0.03}], "new_bonds_angstrom": {"O130–H188": 0.99}, "largest_move_of_a_host_atom_angstrom": {"within 5 Å": 0.77, "beyond": 1.05}, "hirshfeld_spins": {"Ge86": 0.27, "Ge108": 0.18, "Ge73": 0.11, "O165": 0.05}, "hyperfine_couplings_MHz": [{"atom": "Ge108", "isotope": "Ge-73", "isotropic": -334.5, "principal_values": [-346.3, -329.7, -327.3]}, {"atom": "Ge86", "isotope": "Ge-73", "isotropic": -318.6, "principal_values": [-339.4, -310.3, -306.1]}, {"atom": "Ge73", "isotope": "Ge-73", "isotropic": -65.9, "principal_values": [-75.8, -61.6, -60.2]}, {"atom": "O135", "isotope": "O-17", "isotropic": -47.0, "principal_values": [-58.7, -41.6, -40.6]}], "localised_orbitals": [{"eV": 0.21, "spin": "up", "filling": 1.0, "share_on_the_near_atoms": 0.49, "largest_shares": {"Ge86": 0.24, "Ge108": 0.15, "Ge73": 0.11, "Ge64": 0.05}}], "included_correction_for_periodic_images_eV": -0.01, "near_atoms_angstrom": {"H188": [0.0, 0.0, 0.0], "O130": [0.64, 0.73, -0.21], "O147": [-1.18, -0.89, 0.66], "Ge106": [2.37, 0.45, 0.11], "Ge108": [-0.34, 2.51, -0.68], "Ge100": [-0.74, -0.97, 2.37], "O132": [2.5, -1.26, 0.43], "O146": [-0.21, 0.59, 2.89], "O135": [-1.44, 2.52, 0.7], "Ge123": [-2.17, -2.05, -0.25], "O158": [0.83, -2.5, -1.74], "O129": [-2.33, -1.36, -1.81], "O142": [0.61, -2.05, 2.51], "O165": [1.1, 3.23, 0.09], "Ge86": [-0.42, 1.38, -3.13], "Ge115": [1.94, -2.53, 1.5], "O149": [2.89, 1.35, 1.51], "Ge73": [-0.29, -0.85, -4.25], "Ge75": [1.62, 2.51, -3.92], "Ge80": [-2.34, 2.52, -4.07]}}, "change of HSE06's formation energy in a cell of twice the area, eV": -0.03, "higher_forms_without_the_electronic_search": {"r²SCAN": [{"eV_higher": 0.25, "net_spin_moment_mu_B": 1, "new_bonds_angstrom": {"Ge108–O146": 1.75, "Ge123–O177": 2.01, "O147–H188": 0.97}, "broken_bonds_angstrom": {"Ge86–Ge108": 4.26, "Ge100–O146": 2.68}}, {"eV_higher": 0.55, "net_spin_moment_mu_B": 1, "new_bonds_angstrom": {"Ge108–H188": 1.53}, "broken_bonds_angstrom": {"Ge86–Ge108": 3.39}}, {"eV_higher": 0.87, "net_spin_moment_mu_B": 1, "new_bonds_angstrom": {"Ge86–H188": 1.55}, "broken_bonds_angstrom": {"Ge73–Ge86": 3.3}}]}}, {"charge": "−1", "formation_energy_eV": {"HSE06": 1.01, "HISS": 1.5, "r²SCAN": 0.73}, "in_HSE06": {"net_spin_moment_mu_B": 0, "atoms": [{"atom": "H188", "bonds_angstrom": {"O147": 0.968}, "iao_charge": 0.4}, {"atom": "Ge86", "bonds_angstrom": {"Ge80": 2.468, "Ge73": 2.488, "Ge75": 2.501}, "bond_angles_degrees": [95.9, 97.4, 97.9], "iao_charge": -0.11, "iao_charge_in_the_clean_stack": -0.03}, {"atom": "Ge108", "bonds_angstrom": {"O165": 1.719, "O146": 1.749, "O135": 1.751, "O130": 1.759}, "bond_angles_degrees": [104.5, 108.1, 108.2, 110.3, 111.5, 114.1], "iao_charge": 1.64, "iao_charge_in_the_clean_stack": 1.33}, {"atom": "Ge100", "bonds_angstrom": {"O142": 1.788, "O177": 1.935, "O147": 2.055}, "bond_angles_degrees": [70.8, 97.8, 99.5], "iao_charge": 0.86, "iao_charge_in_the_clean_stack": 1.66}, {"atom": "O146", "bonds_angstrom": {"Ge108": 1.749, "Ge93": 1.767}, "bond_angles_degrees": [117.7], "iao_charge": -0.83, "iao_charge_in_the_clean_stack": -0.84}], "new_bonds_angstrom": {"Ge108–O146": 1.75, "Ge123–O177": 2.05, "O147–H188": 0.97}, "broken_bonds_angstrom": {"Ge86–Ge108": 3.97, "Ge100–O146": 2.74}, "largest_move_of_a_host_atom_angstrom": {"within 5 Å": 1.81, "beyond": 1.44}, "included_correction_for_periodic_images_eV": -0.05, "near_atoms_angstrom": {"H188": [-0.85, -0.27, -0.2], "O130": [0.95, 0.98, -0.1], "O147": [-1.21, -0.84, 0.5], "Ge108": [0.33, 2.22, 0.97], "Ge106": [2.58, 0.31, 0.0], "Ge100": [-0.76, -0.98, 2.49], "O135": [-1.35, 2.57, 0.59], "O146": [0.39, 1.5, 2.56], "O142": [0.88, -1.68, 2.32], "O132": [2.7, -1.41, 0.2], "Ge86": [-0.47, 1.23, -2.79], "Ge123": [-2.23, -2.28, -0.02], "O158": [0.84, -2.59, -1.75], "O129": [-2.53, -1.6, -1.63], "Ge115": [1.98, -2.55, 1.34], "O149": [3.17, 1.16, 1.42], "O177": [-1.82, -2.51, 1.97], "O165": [1.2, 3.7, 0.91], "Ge73": [-0.37, -0.85, -4.14], "Ge93": [-0.74, 2.1, 3.78], "Ge75": [1.49, 2.34, -3.88], "Ge80": [-2.25, 2.36, -4.07]}}, "change of HSE06's formation energy in a cell of twice the area, eV": -0.14, "higher_forms_without_the_electronic_search": {"r²SCAN": [{"eV_higher": 0.1, "net_spin_moment_mu_B": 0, "new_bonds_angstrom": {"O130–H188": 0.98}, "broken_bonds_angstrom": {"Ge86–Ge108": 2.99, "Ge108–O130": 2.34}}, {"eV_higher": 0.3, "net_spin_moment_mu_B": 0, "new_bonds_angstrom": {"O158–H188": 0.97}, "broken_bonds_angstrom": {"Ge82–O158": 2.62}}, {"eV_higher": 0.67, "net_spin_moment_mu_B": 0, "new_bonds_angstrom": {"Ge108–H188": 1.5}, "broken_bonds_angstrom": {"Ge86–Ge108": 3.13}}, {"eV_higher": 0.8, "net_spin_moment_mu_B": 0, "new_bonds_angstrom": {"Ge86–O130": 1.76, "Ge106–H188": 1.5}, "broken_bonds_angstrom": {"Ge86–Ge108": 2.88, "Ge106–O130": 3.43}}, {"eV_higher": 0.89, "net_spin_moment_mu_B": 0, "new_bonds_angstrom": {"Ge123–H188": 1.56}}, {"eV_higher": 1.05, "net_spin_moment_mu_B": 0, "new_bonds_angstrom": {"Ge113–H188": 1.53}}, {"eV_higher": 1.09, "net_spin_moment_mu_B": 0, "new_bonds_angstrom": {"Ge106–H188": 1.6}}, {"eV_higher": 1.44, "net_spin_moment_mu_B": 0, "new_bonds_angstrom": {"Ge100–H188": 1.51, "Ge102–O147": 2.0}}, {"eV_higher": 1.51, "net_spin_moment_mu_B": 0, "new_bonds_angstrom": {"Ge115–H188": 1.55}}]}}], "agreement_of_the_functionals": {"formation_energies_of_one_sign": "3 of 3"}, "run_times": ["r²SCAN relaxation in our DFT code (187 atoms): 116 s on 16 vCPUs (AMD EPYC).", "search of the defect's forms with the learned potential PET-MAD, 2 runs (188 atoms): 246 to 272 s each on 16 vCPUs (Intel Xeon).", "r²SCAN single point with a search for lower states in our DFT code (187 atoms): 158 s on 16 vCPUs (AMD EPYC).", "r²SCAN rough single points on the proposed forms in our DFT code, 5 runs (188 atoms): 110 to 174 s each on 16 vCPUs (AMD EPYC, AMD EPYC 9755, Intel Xeon, Intel Xeon 6975P-C).", "r²SCAN relaxation in our DFT code, 33 runs (187 to 188 atoms): 11 to 29 s each on one H100.", "relaxations with a learned potential, and not DFT, 6 runs (188 atoms): 7 to 14 s each on one shared H100.", "r²SCAN single point with a search for lower states in our DFT code, 4 runs (188 atoms): 12 to 14 s each on one H100.", "HSE06 relaxation in our DFT code (187 atoms): 456 s on 16 vCPUs (AMD EPYC).", "HSE06 single point with a search for lower states in our DFT code, 5 runs (187 to 188 atoms): 40 to 46 s each on one H100.", "HSE06 relaxation in our DFT code, 7 runs (188 to 375 atoms): 21 to 156 s each on one H100.", "HISS single point with a search for lower states in our DFT code, 3 runs (188 atoms): 56 to 57 s each on one H100.", "HISS single point with a search for lower states in our DFT code (187 atoms): 71 s on one H200.", "TASK single point with a search for lower states in our DFT code, 3 runs (188 atoms): 12 to 16 s each on one H100.", "TASK single point with a search for lower states in our DFT code (187 atoms): 157 s on 16 vCPUs (AMD EPYC).", "HSE06 relaxation in our DFT code (374 atoms): 2,540 s on 60 vCPUs (Intel Xeon)."]}